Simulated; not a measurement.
{"formula": "Gd3RuO7", "space_group": "Cmc2_1", "property": "pair of antisites", "of": {"defect": "Gd and Ru on each other's sites", "charge": 0}, "method": {"name": "r²SCAN supercell, relaxed in a fixed cell", "program": "dft", "known_error": "It wasn't checked against measurement; in seven tests a larger cell changed it by up to 0.34 eV, and may change it by more where the two atoms aren't neighbours or leave their sites."}, "notes": ["Two nearby atoms of unlike elements, from among Gd and Ru, were exchanged in a ferrimagnetic supercell of 88 atoms that repeats every 10.4 Å, and all atoms were relaxed in the fixed cell.", "Only the neutral defect was calculated, though in a crystal with a gap a charged one may cost less.", "An element's sites are numbered in the order in which the structure lists them.", "The remaining notes are on the crystal's structure and ground state.", "r²SCAN can choose the wrong magnetic order, or give one to a crystal that really has none."], "caution": "The crystal's structure or ground state is in some doubt; see the notes after the results.", "structure": {"cell": {"a": 10.626, "b": 7.397, "c": 7.38}, "sites": [["Gd", "4a", 0, 0.0333, 0], ["Gd", "8b", 0.2247, 0.2984, 0.2572], ["Ru", "4a", 0, 0.4988, 0.5088], ["O", "4a", 0, 0.416, 0.2586], ["O", "8b", 0.1255, 0.3063, 0.9695], ["O", "8b", 0.1304, 0.3254, 0.5485], ["O", "8b", 0.1327, 0.0243, 0.2569]], "relaxed_in": "r²SCAN", "starting_structure": "a calculated one from the Materials Project"}, "values": {"energy_to_exchange_two_nearby_atoms_eV": 2.36}, "ground_state": {"method": "r²SCAN", "program": "dft", "energy_above_hull_meV_per_atom": 0, "magnetic_order": "ferrimagnetic", "kind_of_order_is_decided_in_this_method": false}, "notes_on_the_results": {"notes": ["The cheapest pair is Gd2–Ru (3.37 Å), whose exchange takes 2.36 eV.", "The mean distance to the atoms that were nearest to each site goes from 2.33 to 2.00 Å with Ru on Gd2's site (6 O, which end at 1.91 to 2.20 Å) and from 1.95 to 2.22 Å with Gd on Ru's site (6 O, which end at 2.12 to 2.30 Å). The distances that shorten by 0.4 Å or more, to under 3.6 Å, are 1 O–Ru from 2.38 to 1.91 Å, 2 Gd–O from 3.01 to 2.37 Å, 5 Gd–O from 3.01 to 2.52 Å, 2 Gd–Ru from 3.94 to 3.48 Å, 2 Gd–O from 3.33 to 2.77 Å, 2 Gd–O from 3.48 to 2.81 Å and 12 more, which may include new bonds. Besides, 3 O move by 0.6 to 0.8 Å.", "The exchanged atoms' moments: Ru −1.5 μB, against −1.5 on its own site; Gd −6.7 μB, against −6.8 on its own site. Each is counted in a sphere whose size follows the atom's shortest bond, so part of a change can come from that. The crystal's gap in r²SCAN is 0.93 eV, and the swap leaves no level deep in it, and no free electrons or holes.", "Relaxed again without the swap, the supercell stays 0.07 eV above the undistorted crystal, so the swap is set against the undistorted one, with only 0.05 eV taken off for that. A learned potential (PET-OMat) gave DFT its first guesses, and found no other low minimum by pushing the atoms around this pair, leaving aside any in which it goes back. Also relaxed: another Gd2–Ru (3.37 Å), 0.01 eV higher; a third Gd2–Ru (3.37 Å) from its first guess, 0.02 eV higher; a fourth Gd2–Ru (3.37 Å), 0.03 eV higher; a further Gd2–Ru (3.37 Å), 0.08 eV higher; Gd2–Ru (3.36 Å), 0.09 eV higher; another Gd2–Ru (3.36 Å), 0.10 eV higher; a third Gd2–Ru (3.36 Å), 0.11 eV higher; a third Gd2–Ru (3.37 Å) from a pushed guess, 0.58 eV higher; Gd1–Ru (5.10 Å), 0.69 eV higher; another Gd1–Ru (5.10 Å), 0.69 eV higher; Gd1–Ru (5.09 Å), 0.69 eV higher; another Gd1–Ru (5.09 Å), 0.69 eV higher; and 2 more. Further pairs were relaxed only with that potential, which puts a third Gd1–Ru (5.00 Å), a fourth Gd1–Ru (5.00 Å), Gd1–Ru (3.46 Å) and 3 more higher, though it can misrank them.", "The remaining notes are on the crystal's structure and ground state.", "The crystal's relaxation began in space group Cmcm with 22 atoms in the primitive cell, and didn't keep that symmetry.", "The magnetic order is undecided, since the lowest states are too close to rank with confidence.", "Without a U, the gap in r²SCAN of a compound with moments on an open d shell can be several times too narrow.", "The ground state leaves out spin–orbit coupling, which is strong on Ru, and can change or remove the moments, and with them the order and any gap."]}, "run_times": {"this_property": ["The learned potential PET-OMat, relaxations of a supercell with an antisite pair (88 atoms, 20 defect positions): 2.7 min on 16 vCPUs (Intel Xeon).", "r²SCAN relaxation in a fixed cell, 18 runs (88 atoms, 12 k-points, spin-polarised): from 3.0 min (6 steps) to 5.2 min (7 steps) on 16 vCPUs (AMD EPYC), summing to 73 min.", "r²SCAN single point, 36 runs (spin-polarised): from 28 s (22 atoms, 48 k-points) to 7.8 min (88 atoms, 45 k-points) on 16 vCPUs (AMD EPYC), summing to 2.0 h.", "Together these used 51 vCPU-hours.", "Its runs, timed or not, include those on the perfect crystal."]}}